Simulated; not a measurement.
{"formula": "Rb6Cl5", "space_group": "C2/m", "property": "barrier to an ion's migration", "of": {"ion": "Cl", "charge": -1, "mechanism": "vacancy", "path": "the easiest"}, "method": {"name": "HSE06 in a supercell, on paths from nudged elastic bands in the learned potential PET-OMat", "program": "The DFT code, with UPET 0.3.1 and ASE 3.30 for the paths", "known_error": "In our tests on 21 barriers of charged defects in insulators, nearly all of them vacancies, HSE06 missed the measured one by 0.16 eV on average and was too low in 17, where r²SCAN missed by 0.13 eV; none of those tests was on a magnet."}, "notes": ["The remaining notes are on the crystal's structure and ground state.", "r²SCAN+rVV10 can choose the wrong magnetic order, or give one to a crystal that really has none."], "caution": "The crystal's structure or ground state is in some doubt; see the notes after the results.", "structure": {"cell": {"a": 8.063, "b": 13.963, "c": 8.063, "beta": 109.5}, "sites": [["Rb", "4i", 0.2481, 0, 0.7521], ["Rb", "8j", 0.2486, 0.1678, 0.2492], ["Cl", "2a", 0, 0, 0], ["Cl", "4g", 0, 0.3329, 0], ["Cl", "4h", 0, 0.1665, 0.5]], "relaxed_in": "r²SCAN+rVV10", "starting_structure": "a calculated one from the Alexandria database"}, "values": {"barrier_eV": null}, "ground_state": {"method": "r²SCAN+rVV10", "program": "dft", "energy_above_hull_meV_per_atom": 36, "magnetic_order": "ferromagnetic", "kind_of_order_is_decided_in_this_method": false}, "notes_on_the_results": {"notes": ["No barrier is given, since with the charge of Cl as a simple ion, the supercell of one of the vacancy's forms has no gap left in HSE06, so either that isn't its charge, a level is partly filled, or the supercell is too small.", "The search ran in the learned potential PET-OMat, in a supercell of 55 atoms that repeats every 13.2 Å, with the crystal's lattice held. The vacancy is made by removing Cl⁻, against a uniform background charge. The crystal's gap is too narrow to tell whether the vacancy keeps that charge, or passes some of it to the bands. The lattice is r²SCAN+rVV10's, and HSE06's own could give another barrier. Nothing is added to HSE06 for the dispersion forces that the ground state's method has.", "r²SCAN+rVV10 by the DFT code ran first, and put the saddle that seems to limit the path at 1.11 eV above one form of the vacancy, which needn't be the lowest in r²SCAN+rVV10, with no correction for the cell's size. That isn't HSE06's value.", "As the potential relaxes it in this supercell, without DFT, the vacancy can rest in several forms. The lowest turned up only along one of the paths, and is spread out, with 2 Cl atoms off their sites in place of 3, whose sites span 8.06 Å. Another, which is 0.25 eV higher, is at Cl3. Another, which is 0.29 eV higher, is at Cl1. Another, which is 0.29 eV higher, is at Cl2. In HSE06, the form that turned up along a path is the lowest, and Cl3 is 0.34 eV higher, Cl1 is 0.38 eV higher and Cl2 is 0.39 eV higher.", "Energies are counted from the vacancy's lowest form, and the potential's values, in the same supercell, are in brackets. Those values and all of the potential's other figures below come from structures that the potential relaxed and DFT didn't. The vacancy's hop calculated in HSE06 is one from Cl3 to Cl2, of 6.58 Å along [1 0 −1], with its saddle at 0.89 eV (1.02).", "The potential's own energies, on structures that it relaxed and DFT didn't, give 1.02 eV in this supercell. Taken as they stand, DFT's give a path along [1 0 −1] at 0.89 eV. That figure fails a check, so it may be far off, and doesn't count as a value.", "In the supercell the potential has 1.02 eV for the saddle that limits its own easiest path, and on the same structures, with no atom moved, a second potential, MACE-MPA-0, has 0.98 eV.", "The remaining notes are on the crystal's structure and ground state.", "The magnetic order is undecided, since a rougher run with opposed spins, which are slight within the atomic spheres, ended near or below parallel spins and wasn't followed up.", "In r²SCAN+rVV10, a gap as narrow as this crystal's is often half the real one, or less."]}, "run_times": {"this_property": ["HSE06 single point (11 atoms, 3×3×3 k-mesh, spin-polarised): 42 s on 16 vCPUs (Intel Xeon).", "HSE06 single point, 6 runs (54 atoms, 4 k-points, spin-polarised, charged cell): 2.6 to 4.5 min each on 32 vCPUs (Intel Xeon), summing to 20 min.", "r²SCAN+rVV10 single point (11 atoms, 3×3×3 k-mesh, spin-polarised): 17 s on 4 vCPUs (Intel Xeon).", "r²SCAN+rVV10 single point, 10 runs (54 atoms, 4 k-points, spin-polarised, charged cell): 33 s to 2.0 min each on 16 vCPUs (Intel Xeon), summing to 8.3 min.", "The learned potential PET-OMat, relaxations and nudged elastic bands for a vacancy's hops, then single points of the smaller cell in MACE-MPA-0 (54 atoms, at least 12 paths, minima and saddles relaxed again with 274 atoms): 15 min on 16 vCPUs (Intel Xeon).", "The learned potential PET-OMat, finite-difference Hessian to precondition DFT's steps, 5 runs (54 atoms): 19 to 41 s each on 4 vCPUs, summing to 2.1 min.", "Together these used 17 vCPU-hours."]}}